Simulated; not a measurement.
{"formula": "Pd8In2Al", "space_group": "Immm", "property": "optical response and colour of a metal", "method": {"name": "r²SCAN", "program": "dft", "known_error": "In our tests on 21 metals, its reflectance near 633 nm missed the measured one by 4 percentage points in the median, but by 19 to 28 in copper, TiN and AuAl₂, and in an earlier test by 38 in VN."}, "notes": ["The spectrum is that of independent particles, without local fields or spin–orbit coupling. The free electrons' damping isn't calculated, but taken as 0.1 eV. The transitions between bands are smeared by 0.1 eV, and their lifetimes, which would smooth peaks and dips, are left out.", "A reflectance is a flat surface's at normal incidence, and the colour is that of its mirror reflection in daylight. They and ε are means over polarisations. The film is free-standing and has that mean ε, and the sunlight is AM1.5G. The sphere is far smaller than the wavelength, and a value for a range is a mean over photon energy.", "The lowest plasmon is taken as the first energy at which ε₁ rises through zero with an ε₂ under 2, or under 5 if that zero is sharp."], "values": {"unscreened_plasma_energy_of_free_electrons_eV": 5.05, "least_unscreened_plasma_energy_over_polarisations_eV": 4.47, "polarisation_of_plasmon_and_onset": "along c", "lowest_plasmon_eV": null, "interband_onset_eV": null, "reflectance_percent": {"450 nm": 54, "550 nm": 60, "633 nm": 64, "650 nm": 65}, "permittivity_at_633_nm": {"ε1": -9.3, "ε2": 16}, "interband_ε2": {"0.5 eV": 79, "0.75 eV": 43, "1 eV": 32, "1.25 eV": 28, "1.5 eV": 25, "2 eV": 15, "3 eV": 9.1, "5 eV": 4.8}, "plasmonic_quality_−ε1/ε2_at_633_nm": 0.58, "colour_CIELAB": {"L*": 82, "a*": 1, "b*": 5, "C*": 5}, "sunlight_absorbed_by_an_opaque_piece_percent": 34, "daylight_through_a_10_nm_film_percent": 29, "width_of_hyperbolic_range_eV": 0.0, "absorption_of_a_small_sphere_in_water_um2_per_um3": {"400 to 700 nm": 22, "700 to 1350 nm": 4.7}, "mean_interband_ε2_from_800_to_2500_nm": 38}, "structure": {"cell": {"a": 4.496, "b": 5.942, "c": 13.269}, "sites": [["Pd", "4g", 0, 0.2546, 0], ["Pd", "4i", 0, 0, 0.1741], ["Pd", "8l", 0, 0.2398, 0.359], ["In", "4j", 0.5, 0, 0.3163], ["Al", "2b", 0, 0.5, 0.5]], "relaxed_in": "r²SCAN", "starting_structure": "a calculated one from the Alexandria database"}, "ground_state": {"method": "r²SCAN", "program": "dft", "energy_above_hull_meV_per_atom": 79, "magnetic_order": "none"}, "notes_on_the_results": {"notes": ["The free electrons' plasma energy is 5.05 eV (5.2 along a, 4.5 along b and 5.5 along c). The plasmon is given for light polarised along c, where the crystal conducts best. That polarisation's ε₁ first rises through zero at 5.97 eV, but with an ε₂ of 3.5 that is too damped to count as a plasmon. With such a loss a zero counts only if its width is under a fifth of its energy, and this one's width is more than that energy. That polarisation has no plasmon up to 24 eV.", "For light polarised along c, the ε₂ of the transitions between bands is already over 1 at 0.3 eV, the lowest energy that is looked at, so no onset is given.", "The absorption of a small sphere of it in water has no strong, clear peak between 0.5 and 5 eV, but rises to 84 μm² per μm³ by 5 eV. The sphere's plasmon needs ε₁ near −3.5 and a small ε₂.", "From 5.85 eV to 6.08 eV, ε₁ is negative for one polarisation and positive for another. But to count as hyperbolic it has to be larger in size than ε₂ in both, and no such range is 0.05 eV wide. Within that stretch it comes nearest at 5.98 eV, where ε is −0.21 + 3.5i along a, 0.20 + 3.4i along b and 0.01 + 3.5i along c."]}, "run_times": {"this_property": ["r²SCAN single point with independent-particle optics (11 atoms, 320 k-points, 160-point k-mesh for the optics, 182 bands, k·p interpolation between the k-points): 4.3 min on 4 vCPUs (Intel Xeon)."]}}